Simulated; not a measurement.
{"formula": "PbTe", "space_group": "Fm-3m", "property": "point defect", "of": {"defect": "Tm on Pb's site"}, "method": {"name": "HSE06 supercell at one k-point, with the atoms held where r²SCAN+rVV10 left them after a search in PBEsol, and corrected for its size, with the 4f electrons of Tm held in the core, as many as Tm³⁺ has", "program": "VASP 6.6.1, with our DFT code for the band gap and the permittivities, and pydefect 0.10.1 for the correction", "known_error": "This sort of defect wasn't checked systematically, but donors' levels deeper than 0.1 eV were 0.3 eV from measured ones on average, and anion vacancies' 0.5 eV; any level at which the 4f shell of Tm gains or loses an electron is missing, and so is any charge that needs one."}, "notes": ["Charges from +1 to −1 were calculated, in a supercell of 54 atoms whose images lie 13.8 Å apart. There, at one mean-value k-point, away from Γ, VASP relaxed nine defect structures with PBEsol, and then, with r²SCAN+rVV10, the best at each charge that the defect held. A relaxation stops, often at its first step in the second functional, once it is predicted to gain under 4 meV more in the first or 8 meV in the second, and that gain is counted. One that runs out of steps may have up to 50 meV left. The size correction (after Kumagai and Oba) uses a static permittivity of over 200.", "Only the nearest neighbours are listed, so longer bonds may be left out.", "A shallow level's depth isn't the hybrid's own, since the model takes its mass and permittivity from the study in r²SCAN.", "The remaining notes are on the crystal's structure and ground state.", "The ground state's two gaps alone don't show whether spin–orbit coupling has inverted the bands.", "Without spin–orbit coupling, the gap in r²SCAN+rVV10 of a compound of Pb, Bi or Po can be far wider than the real one, as it is in PbTe and Bi₂Te₃.", "With spin–orbit coupling a gap in r²SCAN+rVV10 is usually too narrow, unless the bands are inverted, so it needn't be nearer the real one than the gap without."], "caution": "Some of these results are doubtful; see the notes after them.", "structure": {"cell": {"a": 6.491}, "sites": [["Pb", "4a", 0, 0, 0], ["Te", "4b", 0.5, 0.5, 0.5]], "relaxed_in": "r²SCAN+rVV10", "starting_structure": "a calculated one from the Materials Project"}, "values": {"host_band_gap_eV": 1.15, "stable_charges": [1, 0], "transition_levels": [{"charges": "+1/0", "above_valence_band_eV": 1.15, "below_conduction_band_eV": 0.0, "kind": "shallow donor"}]}, "ground_state": {"method": "r²SCAN+rVV10", "program": "our DFT code", "energy_above_hull_meV_per_atom": 0, "magnetic_order": "none"}, "notes_on_the_results": {"notes": ["VASP then ran HSE06 on two of the defect's structures and on the perfect cell, with the atoms held. Those are the states that were stable in r²SCAN or might become so, and the hybrid hasn't tested any other charge. The valence-band top is the perfect cell's highest level, moved by r²SCAN's step from its k-point to the true top, and the gap of 1.1 eV is HSE06's by our DFT code. These values leave out spin–orbit coupling, which narrows the ground state's gap by 0.93 eV.", "As the Fermi level rises through the gap, the defect's charge goes from +1 to 0. (+1/0) is shallow: no deeper state of its electron was found, and a hydrogen-like model with a calculated band mass of 0.18 free-electron masses binds it by under 0.01 eV. No negative state was found to be stable in the gap.", "Counting from the valence-band top, the study from r²SCAN+rVV10's energies, in the same gap, has (+1/0) shallow, under 0.01 eV from the conduction-band bottom by a hydrogen-like model.", "At a charge of +1, it has 6 Te at 3.07 to 3.09 Å, where Pb had 6 Te at 3.25 Å.", "In HSE06 some of the charge is in a band at a charge of 0, so that state is left out.", "The 4f electrons of Tm are held in the core, so any band edge, level or trapping that they would bring is left out. At a charge of −1 the extra electrons spread widely from each of the search's usual starting structures that settled in PBEsol, whose conduction band lies too low. So three distorted starting structures were relaxed again at a k-point where that band lies 0.48 eV higher. None gave a settled structure with those electrons localised in the gap. A DX centre isn't ruled out.", "These further numbers aren't settled. A state at a charge of 0 isn't counted, since some of the charge is in a band. If it is counted, then by HSE06's own states, at +1 and 0, (+1/0) lies 0.20 eV inside the conduction band. The energy of so spread an electron depends on the cell. At its one k-point, the perfect crystal's lowest empty level lies 0.28 eV above the conduction-band bottom, and the electron gains up to 0.07 eV by exchange with itself.", "The remaining notes are on the crystal's structure and ground state.", "The crystal's relaxation moved far from the starting structure.", "The crystal's relaxation began in space group Pnma with 8 atoms in the primitive cell, and ended within 0.03 Å of the higher symmetry of space group Fm-3m."]}, "run_times": {"this_property": ["Our DFT code, r²SCAN single point, 2 runs (2 atoms): 3 s (8×8×8 k-mesh) and 6 s (5×5×5 k-mesh) on 4 vCPUs (Intel Xeon).", "Our DFT code, r²SCAN single point with band energies, 3 runs (2 atoms): from 3 s (5×5×5 k-mesh, bands at 47 k-points) to 6 s (5×5×5 k-mesh, bands at 13 k-points) on 4 vCPUs, summing to 13 s.", "Our DFT code, HSE06 single point with band energies (2 atoms, 6×6×6 k-mesh, bands at 1 k-point): 8 s on 16 vCPUs (AMD EPYC).", "Our DFT code, r²SCAN DFPT Γ-point phonons, permittivity and Born charges with their ground state (2 atoms, 7×7×7 k-mesh, 11×11×11 k-mesh for the density and further k-points of its own for the field's response): 46 s on 4 vCPUs (AMD EPYC).", "Our DFT code, r²SCAN DFPT Γ-point phonons with their ground state (2 atoms, 11×11×11 k-mesh): 12 s on 4 vCPUs (AMD EPYC).", "pydefect, finite-size charge corrections, 9 runs: 2 to 3 s each on 4 vCPUs (AMD EPYC), summing to 25 s.", "Its runs, timed or not, include those on the perfect crystal, and the semilocal search for the defect's structures."]}}